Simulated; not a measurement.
{"formula": "Y5Pd2Al4", "space_group": "Pbam", "property": "electric field gradients and quadrupole couplings", "method": {"name": "r²SCAN", "program": "our DFT code", "known_error": "In our tests on 74 crystals, 83 quadrupole couplings of various elements lay typically 10% from the measured ones, and within 25% four times in five, though small ones can be far off."}, "notes": ["The gradients are for atoms at rest. Vzz is the tensor's principal value of largest size. A coupling is the size of eQVzz/h, for the isotope's tabulated quadrupole moment Q (Stone, IAEA, INDC(NDS)-0833, 2021). A site's number counts its element's sites in the structure's order.", "The gradient at Pd is what is left of large parts that cancel. In our repeats of gradients over 0.3 × 10²¹ V/m² that passed our other checks, our DFT code's and VASP's sizes differed by over a quarter at 3 of 36 sites of Pd and 12 of 55 of Pt."], "caution": "Some of these results are doubtful; see the notes after them.", "values": {"sites": {"Y1": {"Vzz_1e21_V_per_m2": 4.03, "asymmetry": 0.01}, "Y2": {"Vzz_1e21_V_per_m2": 2.7, "asymmetry": 0.33}, "Y3": {"Vzz_1e21_V_per_m2": 5.81, "asymmetry": 0.08}, "Pd": {"Vzz_1e21_V_per_m2": 15.7, "asymmetry": 0.66, "isotope": "105Pd", "quadrupole_coupling_size_MHz": 250, "highest_NQR_line_MHz": 70.1}, "Al1": {"Vzz_1e21_V_per_m2": -2.03, "asymmetry": 0.42, "Vzz_axis": "at 14° to its shortest bond (to Pd)", "isotope": "27Al", "quadrupole_coupling_size_MHz": 7.21, "highest_NQR_line_MHz": 2.09}, "Al2": {"Vzz_1e21_V_per_m2": -1.89, "asymmetry": 0.49, "Vzz_axis": "towards a neighbouring Pd", "isotope": "27Al", "quadrupole_coupling_size_MHz": 6.69, "highest_NQR_line_MHz": 1.92}}}, "structure": {"cell": {"a": 7.853, "b": 17.602, "c": 3.582}, "sites": [["Y", "2a", 0, 0, 0], ["Y", "4g", 0.1176, 0.4205, 0], ["Y", "4g", 0.2303, 0.218, 0], ["Pd", "4h", 0.0121, 0.3045, 0.5], ["Al", "4h", 0.0774, 0.8491, 0.5], ["Al", "4h", 0.2115, 0.5711, 0.5]], "relaxed_in": "r²SCAN", "starting_structure": "a guess, made by putting other elements into another crystal's structure, and relaxing or resizing it with learned potentials"}, "ground_state": {"method": "r²SCAN", "program": "our DFT code", "energy_above_hull_meV_per_atom": 22, "magnetic_order": "none"}, "notes_on_the_results": {"notes": ["By Löwdin's projections, Al1's p orbital along the axis of Vzz holds 0.91 electrons, and the two across it 0.76 each on average; Al2's p orbital along the axis of Vzz holds 0.90 electrons, and the two across it 0.76 each on average. These counts move charge from anions to cations, so they compare only between sites with like neighbours, and to about 0.03 electron. In our tests an imbalance of under 0.2 electron followed the gradient poorly.", "At Y1, Y2, Y3 and Pd, a coarser mesh of k-points may change the gradient by up to a quarter, or by 0.04 × 10²¹ V/m² where it is small."]}, "run_times": {"this_property": ["Our DFT code, r²SCAN single point with electric field gradients, 2 runs (22 atoms): 16 s (420 k-points) and 22 s (200 k-points) on 16 vCPUs (AMD EPYC).", "Our DFT code, r²SCAN single point (22 atoms, 200 k-points): 30 s on 16 vCPUs (AMD EPYC).", "Together these used 18 vCPU-minutes."]}}